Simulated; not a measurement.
{"title": "First ligand exchange, on α-cristobalite SiO₂(101) with 4.9 single silanols per nm²: B₂H₆ binds at O–H and loses H as H₂", "sort": "first ligand exchange", "process": "Steps of this sort occur in a precursor's half-cycle of atomic layer deposition. These molecules and this surface are one of many combinations that were calculated for comparison, and need not be a working process.", "equation": "O–H* + B₂H₆ → O–B₂H₅* + H₂", "notation": "A star marks what is bound to the surface.", "surface": "α-cristobalite SiO₂(101) with 4.9 single silanols per nm²", "molecules": ["B₂H₆, diborane", "H₂, hydrogen"], "series": [{"series": "on several surfaces: B₂H₆ binds at X–H and loses H as H₂", "what_changes": "the surface", "here": "α-cristobalite SiO₂(101) with 4.9 single silanols per nm²"}, {"series": "on α-cristobalite SiO₂(101) with 4.9 single silanols per nm²: a precursor of B binds at O–H and loses H as H₂", "what_changes": "the rest of the precursor", "here": "B₂H₆"}], "method": {"slab": "The slab was cut from the bulk crystal, with two sheets of tetrahedra. Its lowest layers are held at the bulk's places, and their cut bonds are capped with H. Its top was annealed with the learned potential PET-MAD-S 1.6, and r²SCAN+rVV10 then chose among several forms. The cell has r²SCAN+rVV10's own lattice constants. For this record DFT relaxed all but the 40 held atoms of the slab's 112 (Si₃₂H₁₆O₆₄), in a periodic cell of 12.86 by 12.86 Å at 99° (1.63 nm²) that is 25 Å high.", "dft": "Plane-wave PAW DFT in our DFT code, with a cutoff of 540 eV (around which the plane waves fade out), the Γ point alone, Gaussian smearing of 0.01 eV and a dipole correction. Each gas is one molecule in a box, at the same cutoff. Structures were converged on r²SCAN+rVV10's own forces, to 0.03 eV/Å unless a doubt says otherwise, by our optimiser, in which a learned potential only chooses the next point. Each energy is then a single point with a search for lower electronic states, magnetic ones included. The values in HSE06-D3(BJ), rev-vdW-DF2, RPBE and ωB97M-V are such single points on r²SCAN+rVV10's structures, and not those methods' own minima or saddles. RPBE has no dispersion term, so can put a state that dispersion binds, as it does a large adsorbed molecule, far too high.", "search": "Paths were searched with the potential PET-MAD (PET-MAD-S 1.6, learned from r²SCAN without spin), with D3(BJ) added. From 8 choices of reacting atoms it relaxed 242 poses with the bonds half made, tried to climb from 45 of them to saddles, and drove the bonds from 20 other starts, and found 30 paths, repeats included. The choices were of these sorts: at an OH bonded to one Si, with that group's own hydrogen; at an OH bonded to one Si, with the proton of a neighbour, an OH bonded to one Si. A second learned potential made 147 further searches for saddles and relaxed 200 poses of the adsorbed gas. The path that is given began as the second potential's proposal. 7 of the lowest paths were then tried in DFT. The record gives one that runs downhill from the gas if there is one, and otherwise the lowest, preferring those without side reactions. Each saddle has a negative curvature in DFT, and was followed down on both sides. A lower path, or another reaction altogether, may exist. Any barrier between the gas and the path's start wasn't searched for in DFT.", "clusters": "A value “on a cluster” is the slab's in ωB97M-V, plus the named method's less ωB97M-V's on H14B2O2Si2, which is cut from each structure around the reacting atoms, with H on its 6 cut bonds. A gas is its own cluster. Those runs are our DFT code's, all-electron and scalar-relativistic, with the functionals in x2c-TZVPPall with added diffuse functions, and with no counterpoise correction. CCSD(T) is on restricted Hartree–Fock orbitals, with a frozen core and frozen natural orbitals, in x2c-TZVPPall, and MP2 adds the step to x2c-QZVPPall with diffuse functions, without extrapolating. Whatever the cluster leaves out, such as most of a molecule's binding by dispersion, stays the hybrid's. As a test of the cut, the change from r²SCAN+rVV10 to ωB97M-V in the barrier differs by 0.03 eV between cluster and slab, or 3% of that value.", "zero_point_terms": "They are harmonic, from the vibrations of 11 atoms at and around the reacting bonds, with all the others held. Each is for r²SCAN+rVV10's own states, and needn't suit a method whose value is between others. ", "warnings": "The optimiser's points go through the program's interface for dynamics, which can warn of a trajectory's energy whenever the search jumps to an unrelated structure. A real change of electronic state at a given structure shows against its single point, and is then listed as a doubt."}, "known_errors": ["This sort of step missed our check against measurements. Against 4 measured apparent activation energies, of silanes with silica's OH and of water with Al–CH₃, with zero-point terms added, r²SCAN+rVV10 was off by 0.27 eV on average (31% of their mean size), and too low in 2. On the same structures the error was 0.26 eV (30%) in HSE06-D3(BJ), 0.28 eV (33%) in rev-vdW-DF2, 0.48 eV (56%) in RPBE. Of 5 differences over 0.3 eV between those cases, r²SCAN+rVV10 had the right sign in 3, and was off by 0.45 eV (55%) on average. One reference was measured in supercritical CO₂, and one is our slope through two measured rates. No barrier of a metal precursor, or on a nitride, was checked. As a rough test of energies, one molecule's ligand exchanges in r²SCAN+rVV10 released this share of a whole cycle's measured heat, which includes the film's condensation: 72% for Al₂O₃.", "In 97 random steps of this kind, searched with one potential, a second search with twice the tries found a path more than 0.1 eV lower, or one with no barrier, in 16, where barriers averaged 0.9 eV. Three slower ones hadn't ended, and neither search can find a mechanism that wasn't among its routes.", "On our structures, mostly of non-metals, VASP's single points repeated 133 of r²SCAN+rVV10's barriers to 0.008 eV on average (1% of their mean size), and 159 reaction energies to 0.012 eV (1%). A finer k-mesh moved such values by under 0.01 eV on average (under 1%), and by 0.17 eV at most.", "Energies are electronic ones, extrapolated to no smearing, with no zero-point, thermal or entropy terms and no spin–orbit coupling. They hold for this slab and coverage, and the slab's size wasn't varied for this case."], "doubts": ["Some of these results are doubtful; see the notes after them."], "reacting_bonds": {"site_and_mechanism": "at an OH bonded to one Si, with that group's own hydrogen", "bonds_to_form": ["H109–H115", "B113–O105"], "bonds_to_break": ["O105–H109", "B113–H115"], "bonds_free_to_break_or_stay": ["B117–H115"]}, "outcome": "Two saddles were found on the path.", "values": [{"quantity": "barrier", "definition": "The energy of saddle 1 less that of the adsorbed complex. It's the path's largest rise from a minimum to a later saddle. The path itself starts 0.10 eV above the latter, and no barrier between those two was calculated.", "eV": {"r²SCAN+rVV10": 0.92, "CCSD(T) on a cluster": 1.08, "HSE06-D3(BJ)": 0.96, "rev-vdW-DF2": 0.89, "RPBE": 0.98, "ωB97M-V": 1.0}, "agreement": "The slab's 4 methods with dispersion span 0.11 eV, or 12% of r²SCAN+rVV10's value.", "zero_point_term_to_add_eV": {"r²SCAN+rVV10": -0.02}}, {"quantity": "saddle's energy from the gas", "definition": "The energy of saddle 1 less that of the reactants apart. It's negative where the saddle lies below the gas's level.", "eV": {"r²SCAN+rVV10": 0.63, "CCSD(T) on a cluster": 0.77, "HSE06-D3(BJ)": 0.64, "rev-vdW-DF2": 0.63, "RPBE": 1.1, "ωB97M-V": 0.69}, "agreement": "The slab's 4 methods with dispersion agree on the sign, and span 0.06 eV, or 10% of r²SCAN+rVV10's value. RPBE, without dispersion, has the same sign as r²SCAN+rVV10.", "zero_point_term_to_add_eV": {"r²SCAN+rVV10": 0.02}}, {"quantity": "reverse barrier, with further reactions", "definition": "The energy of saddle 1 less that of the path's end. It's the largest such rise on the way back from the path's end. It isn't that of the equation as written, since other bonds have changed too (in the path's end, H109–B117 formed, and B113–B117 and B113–H119 parted).", "eV": {"r²SCAN+rVV10": 0.63, "CCSD(T) on a cluster": 0.76, "HSE06-D3(BJ)": 0.62, "rev-vdW-DF2": 0.66, "RPBE": 0.67, "ωB97M-V": 0.71}, "agreement": "The slab's 4 methods with dispersion span 0.09 eV, or 14% of r²SCAN+rVV10's value.", "zero_point_term_to_add_eV": {"r²SCAN+rVV10": 0.12}}, {"quantity": "largest rise", "definition": "Each method's own largest rise from one state to a later one, between the reactants and the products, among the states that it calculated. In r²SCAN+rVV10 it's from the adsorbed complex to saddle 1.", "eV": {"r²SCAN+rVV10": 0.92, "CCSD(T) on a cluster": 1.08, "HSE06-D3(BJ)": 0.96, "rev-vdW-DF2": 0.89, "RPBE": 1.1, "ωB97M-V": 1.0}, "agreement": "The slab's 4 methods with dispersion span 0.11 eV, or 12% of r²SCAN+rVV10's value.", "zero_point_term_to_add_eV": {"r²SCAN+rVV10": -0.02}}, {"quantity": "adsorption energy", "definition": "The energy of the adsorbed complex less that of the reactants apart. It's negative where the gas binds, before it reacts. Only places near the reacting sites were searched.", "eV": {"r²SCAN+rVV10": -0.28, "CCSD(T) on a cluster": -0.3, "HSE06-D3(BJ)": -0.32, "rev-vdW-DF2": -0.26, "RPBE": 0.12, "ωB97M-V": -0.3}, "agreement": "The slab's 4 methods with dispersion agree on the sign, and span 0.06 eV, or 21% of r²SCAN+rVV10's value. RPBE, without dispersion, has the opposite sign to r²SCAN+rVV10.", "zero_point_term_to_add_eV": {"r²SCAN+rVV10": 0.04}}, {"quantity": "reaction energy, with further reactions", "definition": "The energy of the products apart less that of the reactants apart. It's negative where the step releases energy. The surface after was relaxed from this path's end, and may not be in its lowest form. It isn't that of the equation as written, since other bonds have changed too (in the surface after the step, O97–B117 formed, and B113–B117 and B113–H119 parted).", "eV": {"r²SCAN+rVV10": 0.06, "CCSD(T) on a cluster": -0.09, "HSE06-D3(BJ)": 0.12, "rev-vdW-DF2": -0.01, "RPBE": 0.49, "ωB97M-V": -0.08}, "agreement": "The slab's 4 methods with dispersion disagree on the sign, and span 0.20 eV. RPBE, without dispersion, has the same sign as r²SCAN+rVV10. CCSD(T) on a cluster has the opposite sign to r²SCAN+rVV10.", "zero_point_term_to_add_eV": {"r²SCAN+rVV10": -0.25}}, {"quantity": "reaction energy to the lowest product found", "definition": "The same equation's energy, to the lowest product of a separate search over sites and conformers, which a learned potential proposed and DFT relaxed. No path to that product was calculated. This case's series take this value. Its route or site, before it relaxed: at an OH bonded to one Si, with that group's own hydrogen. In it O98 is bonded to B113 and Si74; B113 is bonded to H116, O98, H115, H119 and B117; H115 is bonded to B117 and B113.", "eV": {"r²SCAN+rVV10": -0.86, "HSE06-D3(BJ)": -0.81, "rev-vdW-DF2": -0.87, "RPBE": -0.53, "ωB97M-V": -0.8}, "agreement": "The slab's 4 methods with dispersion agree on the sign, and span 0.07 eV, or 8% of r²SCAN+rVV10's value. RPBE, without dispersion, has the same sign as r²SCAN+rVV10."}, {"quantity": "reaction energy before anything leaves, with further reactions", "definition": "The energy of the path's end less that of the reactants apart. It isn't that of the equation as written, since other bonds have changed too (in the path's end, H109–B117 formed, and B113–B117 and B113–H119 parted).", "eV": {"r²SCAN+rVV10": 0.0, "CCSD(T) on a cluster": 0.02, "HSE06-D3(BJ)": 0.02, "rev-vdW-DF2": -0.03, "RPBE": 0.43, "ωB97M-V": -0.02}, "agreement": "The slab's 4 methods with dispersion lie on both sides of zero, and span 0.05 eV.", "zero_point_term_to_add_eV": {"r²SCAN+rVV10": -0.1}}, {"quantity": "desorption energy of what leaves, with further reactions", "definition": "The energy of the products apart less that of the path's end. It includes the surface's relaxation afterwards, and no barrier to it was searched for. It isn't that of the equation as written, since other bonds have changed too (in the surface after the step, O97–B117 formed, and B113–B117 and B113–H119 parted; in the path's end, H109–B117 formed, and B113–B117 and B113–H119 parted).", "eV": {"r²SCAN+rVV10": 0.06, "CCSD(T) on a cluster": -0.11, "HSE06-D3(BJ)": 0.1, "rev-vdW-DF2": 0.02, "RPBE": 0.06, "ωB97M-V": -0.06}, "agreement": "The slab's 4 methods with dispersion disagree on the sign, and span 0.16 eV. RPBE, without dispersion, has the same sign as r²SCAN+rVV10. CCSD(T) on a cluster has the opposite sign to r²SCAN+rVV10.", "zero_point_term_to_add_eV": {"r²SCAN+rVV10": -0.16}}], "rate_constants": {"about": "log₁₀ of rates in s⁻¹ over one saddle at one site, by harmonic transition-state theory. Each takes its method's energies, and r²SCAN+rVV10's quantum vibrations of the atoms that the zero-point terms cover, with those under 50 cm⁻¹ raised to that. The spread is that of the methods with dispersion. It isn't the whole error, since tunnelling, other paths, anharmonic motion and the other atoms' entropy are left out. None is given where a barrier is too low for the theory, or from a molecule that the method binds by under 3kT. They haven't been checked against measurements, and aren't rates of growth or etching.", "tables": [{"of": "From the gas over saddle 1. It's for a free site and an ideal gas at 1 Torr, and holds while adsorbed molecules mostly desorb again. None is given where they would mostly fill the site.", "rates": [{"celsius": 100, "log10_per_second": {"r²SCAN+rVV10": -7.3, "CCSD(T) on a cluster": -9.2, "HSE06-D3(BJ)": -7.3, "rev-vdW-DF2": -7.2, "RPBE": -13.6, "ωB97M-V": -8.1}, "spread_in_decades": 2.0}, {"celsius": 200, "log10_per_second": {"r²SCAN+rVV10": -5.3, "CCSD(T) on a cluster": -6.8, "HSE06-D3(BJ)": -5.4, "rev-vdW-DF2": -5.3, "RPBE": -10.3, "ωB97M-V": -6.0}, "spread_in_decades": 1.5}, {"celsius": 300, "log10_per_second": {"r²SCAN+rVV10": -4.0, "CCSD(T) on a cluster": -5.3, "HSE06-D3(BJ)": -4.1, "rev-vdW-DF2": -4.0, "RPBE": -8.1, "ωB97M-V": -4.6}, "spread_in_decades": 1.3}, {"celsius": 400, "log10_per_second": {"r²SCAN+rVV10": -3.1, "CCSD(T) on a cluster": -4.2, "HSE06-D3(BJ)": -3.1, "rev-vdW-DF2": -3.1, "RPBE": -6.6, "ωB97M-V": -3.6}, "spread_in_decades": 1.1}]}, {"of": "From the adsorbed complex over saddle 1. The molecule can desorb instead, so this doesn't rank gases by how readily they react.", "rates": [{"celsius": 100, "log10_per_second": {"r²SCAN+rVV10": -0.4, "CCSD(T) on a cluster": -2.6, "HSE06-D3(BJ)": -1.0, "rev-vdW-DF2": 0.0, "RPBE": null, "ωB97M-V": -1.5}, "spread_in_decades": 2.6}, {"celsius": 200, "log10_per_second": {"r²SCAN+rVV10": 2.1, "CCSD(T) on a cluster": 0.4, "HSE06-D3(BJ)": 1.6, "rev-vdW-DF2": 2.4, "RPBE": null, "ωB97M-V": 1.2}, "spread_in_decades": 2.0}, {"celsius": 300, "log10_per_second": {"r²SCAN+rVV10": 3.8, "CCSD(T) on a cluster": 2.3, "HSE06-D3(BJ)": 3.4, "rev-vdW-DF2": 4.0, "RPBE": null, "ωB97M-V": 3.1}, "spread_in_decades": 1.7}, {"celsius": 400, "log10_per_second": {"r²SCAN+rVV10": 4.9, "CCSD(T) on a cluster": 3.7, "HSE06-D3(BJ)": 4.6, "rev-vdW-DF2": 5.2, "RPBE": null, "ωB97M-V": 4.3}, "spread_in_decades": 1.5}]}]}, "states": {"about": "All of these are r²SCAN+rVV10's, unless a key names another method. An atom's number is its place in the cell, and a bonded neighbour is any atom within about 1.3 times the sum of the covalent radii, which at a saddle can be a mere contact. Energies count from the surface before the step, with any arriving gas far away. An imaginary wavenumber is from DFT's curvature along a direction that the optimiser's model gave, so its size is a lower limit. Stiff vibrations are the harmonic ones above 1300 cm⁻¹, of the atoms around the reacting bonds alone. A slab's gap and edges are those of the whole thin slab at its k-points, surface states and underside included, so they aren't the material's own. Where a molecule has no bound empty level, its LUMO is a state of its box. The dipole is the whole cell's, and is positive where its positive end is on top.", "in_order": [{"state": "the surface before the step", "is": "a minimum", "lengths_Å": {"O105–H109": 0.96}, "stiff_vibrations_per_cm": [3805], "bonded_neighbours_Å": {"O105": "H109 0.96, Si81 1.63", "H109": "O105 0.96"}, "bader_charges_e": {"O105": -1.45, "H109": 0.62}, "gap_eV": {"r²SCAN+rVV10": 6.72, "HSE06-D3(BJ)": 7.77}, "band_edges_from_the_vacuum_eV": {"r²SCAN+rVV10": {"highest_filled": -8.31, "lowest_empty": -1.59}, "HSE06-D3(BJ)": {"highest_filled": -9.17, "lowest_empty": -1.4}}, "dipole_e_Å": -0.08}, {"state": "the arriving gas", "is": "a molecule of B₂H₆", "lengths_Å": {"B113–H115": 1.31, "B117–H115": 1.31}, "stiff_vibrations_per_cm": [1715, 1883, 2026, 2184, 2598, 2613, 2690, 2705], "bonded_neighbours_Å": {"B113": "H116 1.19, H114 1.19, H119 1.31, H115 1.31, B117 1.75", "H115": "B117 1.31, B113 1.31", "B117": "H118 1.19, H120 1.19, H119 1.31, H115 1.31, B113 1.75"}, "bader_charges_e": {"B113": 1.89, "H115": -0.66, "B117": 1.89}, "homo_lumo_gap_eV": {"r²SCAN+rVV10": 6.54, "HSE06-D3(BJ)": 7.48}}, {"state": "the adsorbed complex", "is": "a minimum off the path, the lowest that was found with the gas whole, which may lie at another site", "energy_eV": -0.28, "lengths_Å": {"B113–H115": 1.31, "B117–H115": 1.32, "H116–H111": 2.12, "B113–H111": 2.65}, "bonded_neighbours_Å": {"H111": "O107 0.96", "B113": "H114 1.19, H116 1.19, H119 1.31, H115 1.31, B117 1.75", "H115": "B113 1.31, B117 1.32", "H116": "B113 1.19", "B117": "H120 1.19, H118 1.19, H115 1.32, H119 1.32, B113 1.75"}, "bader_charges_e": {"H111": 0.62, "B113": 1.89, "H115": -0.66, "H116": -0.62, "B117": 1.9, "sum over the atoms from the gas": 0.01}, "gap_eV": {"r²SCAN+rVV10": 6.45, "HSE06-D3(BJ)": 7.54}, "dipole_e_Å": 0.04}, {"state": "the path's start", "is": "a minimum", "energy_eV": -0.18, "lengths_Å": {"H109–H115": 2.6, "B113–O105": 3.11, "O105–H109": 0.97, "B113–H115": 1.32, "B117–H115": 1.31}}, {"state": "saddle 1", "is": "a saddle", "energy_eV": 0.63, "lengths_Å": {"H109–H115": 2.01, "B113–O105": 1.74, "O105–H109": 0.98, "B113–H115": 1.75, "B117–H115": 1.21}, "angles_deg": {"O105–H109–H115": 83, "B113–H115–H109": 77, "B117–H115–H109": 155, "H109–O105–B113": 117, "H115–B113–O105": 75}, "imaginary_wavenumber_per_cm": 517, "stiff_vibrations_per_cm": [1512, 2346, 2461, 2511, 2574, 2612, 2659, 3525], "bonded_neighbours_Å": {"O105": "H109 0.98, Si81 1.67, B113 1.74", "H109": "O105 0.98", "B113": "H114 1.19, H116 1.20, H119 1.43, O105 1.74, B117 1.93", "H115": "B117 1.21", "B117": "H120 1.19, H118 1.21, H115 1.21, H119 1.24, B113 1.93"}, "bader_charges_e": {"O105": -1.47, "H109": 0.65, "B113": 1.92, "H115": -0.58, "B117": 1.82}, "gap_eV": {"r²SCAN+rVV10": 5.85, "HSE06-D3(BJ)": 6.73}, "dipole_e_Å": -0.5}, {"state": "intermediate 1", "is": "a minimum", "energy_eV": 0.15, "lengths_Å": {"H109–H115": 2.07, "B113–O105": 1.57, "O105–H109": 0.98, "B113–H115": 2.5, "B117–H115": 1.21}, "other_bonds_since_the_reactants": "B113–B117 parted"}, {"state": "saddle 2", "is": "a saddle", "energy_eV": 0.51, "lengths_Å": {"H109–H115": 0.93, "B113–O105": 1.49, "O105–H109": 1.33, "B113–H115": 2.7, "B117–H115": 1.3}, "angles_deg": {"O105–H109–H115": 170, "B113–H115–H109": 37, "B117–H115–H109": 92, "H109–O105–B113": 92, "H115–B113–O105": 57}, "imaginary_wavenumber_per_cm": 771, "bonded_neighbours_Å": {"O105": "B113 1.49, Si81 1.64", "H109": "H115 0.93", "B113": "H114 1.19, H116 1.21, H119 1.40, O105 1.49", "H115": "H109 0.93, B117 1.30", "B117": "H120 1.19, H118 1.20, H119 1.28, H115 1.30"}, "bader_charges_e": {"O105": -1.58, "H109": 0.46, "B113": 2.02, "H115": -0.47, "B117": 1.85}, "gap_eV": {"r²SCAN+rVV10": 6.16, "HSE06-D3(BJ)": 7.1}, "dipole_e_Å": -0.2, "other_bonds_since_the_reactants": "B113–B117 parted"}, {"state": "the path's end", "is": "a minimum", "energy_eV": 0.0, "lengths_Å": {"H109–H115": 0.83, "B113–O105": 1.35, "O105–H109": 3.64, "B113–H115": 3.42, "B117–H115": 1.36}, "bonded_neighbours_Å": {"O105": "B113 1.35, Si81 1.63", "H109": "H115 0.83, B117 1.35", "B113": "H114 1.19, H116 1.20, O105 1.35", "H115": "H109 0.83, B117 1.36", "B117": "H118 1.20, H119 1.20, H120 1.20, H109 1.35, H115 1.36"}, "bader_charges_e": {"O105": -1.64, "H109": 0.03, "B113": 2.11, "H115": -0.07, "B117": 1.82}, "gap_eV": {"r²SCAN+rVV10": 6.07, "HSE06-D3(BJ)": 7.1}, "dipole_e_Å": -0.17, "other_bonds_since_the_reactants": "H109–B117 formed, and B113–B117 and B113–H119 parted"}, {"state": "the surface after the step", "is": "a minimum", "lengths_Å": {"B113–O105": 1.35}, "stiff_vibrations_per_cm": [1357, 2448, 2512, 2519, 2570, 2643], "bonded_neighbours_Å": {"O105": "B113 1.35, Si81 1.63", "B113": "H114 1.19, H116 1.20, O105 1.35", "B117": "H120 1.20, H118 1.20, H119 1.21, O97 1.69"}, "bader_charges_e": {"O105": -1.64, "B113": 2.11, "B117": 1.95}, "gap_eV": {"r²SCAN+rVV10": 5.54, "HSE06-D3(BJ)": 6.46}, "band_edges_from_the_vacuum_eV": {"r²SCAN+rVV10": {"highest_filled": -7.31, "lowest_empty": -1.77}, "HSE06-D3(BJ)": {"highest_filled": -7.98, "lowest_empty": -1.53}}, "dipole_e_Å": -0.33, "other_bonds_since_the_reactants": "O97–B117 formed, and B113–B117 and B113–H119 parted"}, {"state": "the leaving gas", "is": "a molecule of H₂", "lengths_Å": {"H109–H115": 0.74}, "stiff_vibrations_per_cm": [4433], "bonded_neighbours_Å": {"H109": "H115 0.74", "H115": "H109 0.74"}, "bader_charges_e": {"H109": 0.0, "H115": 0.0}, "homo_lumo_gap_eV": {"r²SCAN+rVV10": 10.91, "HSE06-D3(BJ)": 11.49}}]}, "structures": {"about": "Positions in Å of the reacting groups and the atoms that hold them, with the vacuum along +z. The slab is periodic in its plane, so two bonded atoms may be printed a cell apart. The minima and saddles are r²SCAN+rVV10's.", "the path's start": "Si81 5.05 12.24 12.77; O105 4.90 11.48 14.19; H109 4.96 10.52 14.17; B113 3.23 12.44 16.63; H114 4.25 12.73 17.16; H115 3.35 11.25 16.07; H116 2.69 13.18 15.88; B117 2.49 10.90 16.99; H118 1.45 10.61 16.48; H119 2.36 12.07 17.56; H120 3.01 10.15 17.75", "saddle 1": "Si81 5.03 12.22 12.70; O105 4.83 11.34 14.10; H109 4.96 10.37 14.05; B113 4.35 11.99 15.64; H114 5.32 11.86 16.31; H115 3.68 10.37 15.60; H116 4.08 13.08 15.22; B117 3.00 10.87 16.47; H118 1.83 10.88 16.16; H119 3.27 12.08 16.57; H120 3.27 10.36 17.51", "saddle 2": "Si81 5.09 12.32 12.77; O105 4.89 11.67 14.27; H109 4.21 10.57 14.55; B113 4.35 12.37 15.47; H114 5.12 12.49 16.37; H115 3.60 9.88 14.75; H116 3.61 13.29 15.22; B117 3.48 10.29 15.97; H118 2.38 9.88 16.23; H119 3.31 11.56 15.91; H120 4.40 9.93 16.63", "the path's end": "Si81 5.08 12.32 12.77; O105 4.95 11.64 14.24; H109 3.25 8.62 15.34; B113 4.30 11.99 15.38; H114 4.49 11.34 16.36; H115 2.80 8.98 14.73; H116 3.56 12.94 15.38; B117 2.05 8.97 15.87; H118 1.11 8.52 15.28; H119 2.09 10.14 16.14; H120 2.45 8.25 16.74"}, "notes_on_the_results": {"doubts": ["By intermediate 1, B113–B117 parted too. The equation doesn't show that, and the energies include it.", "By the path's end, H109–B117 formed, and B113–H119 parted too. The equation doesn't show that, and the energies include it.", "By the surface after the step, O97–B117 formed too. The equation doesn't show that, and the energies include it.", "Another proposed path, which might be lower, came to nothing in DFT. It reacted in another way first."]}, "run_times": ["search for the step's paths with the learned potential PET-MAD and D3(BJ) (120 atoms): 11,761 s on 16 vCPUs (AMD EPYC).", "first guesses at the step's saddles with the learned potential PET-MAD and D3(BJ) (120 atoms): 318 s on 16 vCPUs (AMD EPYC).", "searches for saddles and their ends with a learned potential, and not DFT, 3 runs (120 atoms): 16 to 464 s each on one shared H100.", "turning groups about their bonds, with no energies: 2 s on 4 vCPUs (AMD EPYC).", "relaxations with a learned potential, and not DFT, 2 runs (118 to 120 atoms): 34 to 47 s each on one shared H100.", "checks of the proposed structures with the learned potential PET-MAD and D3(BJ), 2 runs (120 atoms): 40 to 574 s each on 8 vCPUs (Intel Xeon).", "r²SCAN+rVV10 relaxation in our DFT code, with the learned potential PET-MAD choosing the steps, 11 runs (112 to 120 atoms): 32 to 230 s each on 16 vCPUs (AMD EPYC, Intel Xeon).", "r²SCAN+rVV10 single point in our DFT code, with a search for lower electronic states, 16 runs (112 to 120 atoms): 43 to 81 s each on 16 vCPUs (AMD EPYC, Intel Xeon).", "r²SCAN+rVV10 relaxation of a molecule in our DFT code, with the learned potential PET-MAD choosing the steps, 2 runs (2 to 8 atoms): 18 to 24 s each on 8 vCPUs (AMD EPYC).", "r²SCAN+rVV10 single point of a molecule in our DFT code, with a search for lower electronic states, 2 runs (2 to 8 atoms): 16 to 21 s each on 8 vCPUs (AMD EPYC).", "r²SCAN+rVV10 search for saddles and their ends in our DFT code, with the learned potential PET-MAD choosing the steps (120 atoms): 2,136 s on 16 vCPUs (AMD EPYC).", "search for the lowest product with the learned potential PET-MAD and D3(BJ) (120 atoms): 732 s on 16 vCPUs (AMD EPYC).", "rev-vdW-DF2 single point in our DFT code, with a search for lower electronic states, 2 runs (112 to 118 atoms): 30 to 42 s each on 16 vCPUs (AMD EPYC).", "RPBE single point in our DFT code, with a search for lower electronic states, 2 runs (112 to 118 atoms): 18 to 37 s each on 16 vCPUs (AMD EPYC).", "HSE06-D3(BJ) single point in our DFT code, with a search for lower electronic states, 2 runs (112 to 118 atoms): 12 to 16 s each on one H200.", "ωB97M-V single point in our DFT code, with a search for lower electronic states, 2 runs (112 to 118 atoms): 22 to 26 s each on one H200.", "rev-vdW-DF2 single point of a molecule in our DFT code, with a search for lower electronic states, 2 runs (2 to 8 atoms): 15 to 25 s each on 8 vCPUs (AMD EPYC).", "RPBE single point of a molecule in our DFT code, with a search for lower electronic states, 2 runs (2 to 8 atoms): 9 to 10 s each on 8 vCPUs (AMD EPYC).", "HSE06-D3(BJ) single point of a molecule in our DFT code, with a search for lower electronic states, 2 runs (2 to 8 atoms): 14 to 26 s each on 8 vCPUs (AMD EPYC).", "ωB97M-V single point of a molecule in our DFT code, with a search for lower electronic states, 2 runs (2 to 8 atoms): 48 to 62 s each on 8 vCPUs (AMD EPYC).", "rev-vdW-DF2 single points on 5 structures in our DFT code, with a search for lower electronic states (120 atoms): 244 s on 16 vCPUs (AMD EPYC).", "RPBE single points on 5 structures in our DFT code, with a search for lower electronic states (120 atoms): 196 s on 16 vCPUs (AMD EPYC).", "HSE06-D3(BJ) single points on 5 structures in our DFT code, with a search for lower electronic states (120 atoms): 70 s on one H200.", "ωB97M-V single points on 5 structures in our DFT code, with a search for lower electronic states (120 atoms): 121 s on one H200.", "r²SCAN+rVV10 force constants by finite differences in our DFT code, 6 runs (112 to 120 atoms): 131 to 675 s each on 16 vCPUs (AMD EPYC).", "r²SCAN+rVV10 force constants by finite differences in our DFT code, 2 runs (2 to 8 atoms): 33 to 159 s each on 8 vCPUs (AMD EPYC).", "single points of a molecule or a capped cluster in HSE06-D3(BJ), ωB97M-V, r²SCAN+rVV10, in a triple-zeta basis, in our DFT code, 8 runs (2 to 20 atoms): 5 to 13 s each on 8 vCPUs (AMD EPYC).", "CCSD(T) of a molecule or a capped cluster in a triple-zeta basis, with MP2 in a quadruple-zeta one, in our DFT code, 3 runs (2 to 12 atoms): 4 to 31 s each on 8 vCPUs (AMD EPYC).", "CCSD(T) of a molecule or a capped cluster in a triple-zeta basis, with MP2 in a quadruple-zeta one, in our DFT code, 5 runs (18 to 20 atoms): 39 to 60 s each on 16 vCPUs (AMD EPYC)."]}